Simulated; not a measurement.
{"layers_of": "NO", "formula": "NO", "series": "Only the coverage changes.", "face": "Mo₃Si(110)", "about": "Part of a network of reactions for the thermal atomic layer deposition of Mo3Si on itself. The slab was cut from the crystal at rev-vdW-DF2's lattice (a = 4.891 Å), and is 6.7 Å thick, with its lowest 44% of atoms held and Si outermost. In rev-vdW-DF2 it had the lowest surface energy of 15 endings of 5 low-index faces that aren't polar, each in its smallest cell, at chemical potentials midway between those of the film's equilibria with its two neighbouring solids. In rev-vdW-DF2's tests of this slab with Cl, CO and an adatom, a finer k-mesh than the energies' moved an energy of adsorption by up to 0.008 eV (0.5%), a wider cell (where the site was the same) by 0.005 eV (0.3%), and more held layers by 0.05 eV (3.1%), where the percentages are of those energies' mean size.", "method": "Plane-wave PAW DFT in our DFT code. rev-vdW-DF2 made the structures and vibrations, from starts that learned potentials proposed, and r²SCAN+rVV10, optB88-vdW and RPBE are single points on those structures. optB88-vdW is close kin to rev-vdW-DF2, so their agreement shows little. RPBE has no dispersion, so it binds large fragments too weakly, to the slab and to each other. A star marks what is adsorbed. Energies are electronic, with no zero-point energy unless they say so. PET-MAD ran with D3 dispersion. The slab is Mo48Si24, with its lowest 32 atoms held, in a cell of 1.35 nm² by 22.5 Å, with a dipole correction. Its k-mesh is 2×2 shifted for structures and 3×3 shifted for energies, which are extrapolated from a Gaussian smearing of 0.2 eV. Each energy had a search for lower electronic states. rev-vdW-DF2's also tested for a magnet, and the other methods have spin only where it found one. Each layer is the lowest that was found with every copy whole and touching the slab, and with no atom of the slab over about 1.8 Å from its site. It has to repeat with the cell, so an order that doesn't fit is missed. Copies may not come within bonding distance, of about 1.25 single bonds, except by metal, Si or B atoms, or as bare P. Nothing here tests a layer against breaking up, or against a compound of the film.", "known_errors": ["Against 9 binding energies of H, O and small molecules on Ru, Rh and Ir, derived from measurements, the mean absolute error was 0.33 eV (29% of the mean size) in rev-vdW-DF2, 0.49 (43%) in r²SCAN+rVV10, 0.33 (29%) in optB88-vdW and 0.29 (25%) in RPBE. In rev-vdW-DF2, all of them were too strong. RPBE's error is mostly that of NH₃ and two alkanes, which it binds too weakly or not at all. In rev-vdW-DF2, 7 differences between them of over 0.2 eV (0.61 on average) were 25% off, and 100% had the right sign. So rev-vdW-DF2 missed our pass mark (0.2 eV and 25%, with differences under 50% off and 85% right in sign). Trends between faces are barely tested. No measured case had a halogen, a precursor or a large ligand, or was on Mo or a compound.", "Against the 7 densest layers seen in vacuum on Ru and Rh, the mean absolute error was 0.10 of a layer (17% of the mean size) in rev-vdW-DF2, 0.14 (23%) in r²SCAN+rVV10, 0.10 (17%) in optB88-vdW and 0.08 (14%) in RPBE. Ours end where one more molecule binds by under 30 kT, partly at assumed temperatures, and Cl's and Br's were 56% and 31% too dense in rev-vdW-DF2, though slow sticking may limit the measured ones. Against 2 measured falls of binding with coverage on Ru, the mean absolute error was 0.18 eV (41% of the mean size) in rev-vdW-DF2, 0.15 (34%) in r²SCAN+rVV10, 0.18 (40%) in optB88-vdW and 0.07 (16%) in RPBE. So rev-vdW-DF2 met our pass mark (20% in the layers, and 0.2 eV and 50% in the falls). No measured case was of a large ligand, or on Mo or a compound.", "For 42 random fragments and faces, a search twice as long from another seed differed by 0.010 eV a copy on average over 216 counts (4% of their mean change with coverage), and 0.24 at worst, where no atom of the slab had moved by over 0.8 Å. Where one had, it was 0.037 eV a copy on average over 69 counts (11% of their mean change with coverage), and 0.23 at worst.", "In 54 random cases with no spin in the narrower cells, VASP's r²SCAN+rVV10 gave the changes in a copy's mean energy with coverage within 0.011 eV of this program's on average (2.4% of their mean size), and 0.05 eV at worst."], "search": "At each count the learned potential PET-MAD began 64 to 128 relaxations, of ordered and random arrangements and of changes to the lowest. Another learned potential also ranked the lowest, with short anneals. DFT relaxed up to 4 of each count, and a lower one may exist.", "reaction": "NO(g) → NO*", "how_to_read": "A further copy's energy is the mean for those added since the row before. Structures have z from the clean slab's highest atom. Only the last listed copy vibrates, with everything else still, and it needn't be a typical one.", "clean_face_in_rev-vdW-DF2": {"sides_Å": [[11.98, 0.0], [-3.99, 11.3]], "repeats_of_its_smallest_cell": 4, "work_function_eV": 4.7, "highest_atoms_Å": "Mo 9.42 0.62 -2.37; Mo 5.43 3.44 -2.37; Mo -2.56 9.09 -2.37; Mo 1.44 6.27 -2.37; Mo 6.55 0.79 -2.37; Mo 2.56 3.61 -2.37; Mo 6.55 9.26 -2.37; Mo -1.44 6.44 -2.37; Mo 3.99 7.77 -1.53; Mo 0.00 10.59 -1.53; Mo 7.99 4.94 -1.53; Mo 0.00 2.12 -1.53; Mo 2.00 9.18 -1.52; Mo 2.00 0.71 -1.53; Mo 5.99 6.35 -1.53; Mo 9.98 3.53 -1.53; Mo 4.45 10.52 -0.58; Mo 4.45 2.05 -0.58; Mo 8.44 7.70 -0.58; Mo 0.45 4.88 -0.58; Mo 7.53 2.18 -0.58; Mo 3.54 5.01 -0.58; Mo 7.53 10.66 -0.58; Mo -0.45 7.83 -0.58; Si 6.04 0.06 0.00; Si 2.04 2.89 0.00; Si 6.04 8.54 0.00; Si -1.95 5.71 0.00; Si 1.95 7.00 0.00; Si -2.04 9.82 0.00; Si 5.94 4.17 0.00; Si 9.94 1.35 0.00"}, "layers": [{"copies": 1, "per_nm²": 0.7, "each_further_copy_eV": {"rev-vdW-DF2": -2.35, "r²SCAN+rVV10": -2.17, "optB88-vdW": -2.32, "RPBE": -1.86, "range": "0.49 eV, 23% of their mean size (0.18 eV without RPBE)", "signs": "agree"}, "in_rev-vdW-DF2": {"copies_by_their_bonds": {"N to 1 Mo": 1}, "bonds_to_the_slab_Å": {"N–Mo": "1.84"}, "mean_bader_charge_e": -0.48, "work_function_eV": 4.92, "largest_move_of_a_slab_atom_Å": 0.31, "the_last_copy's_wavenumbers_cm-1": "51 70 393 410 472 1693", "structure_Å": "N 4.25 10.24 1.54; O 4.18 10.14 2.71"}}, {"copies": 4, "per_nm²": 3.0, "each_further_copy_eV": {"rev-vdW-DF2": -2.34, "r²SCAN+rVV10": -2.19, "optB88-vdW": -2.31, "RPBE": -1.82, "range": "0.52 eV, 24% of their mean size (0.15 eV without RPBE)", "signs": "agree"}, "mean_of_all_copies_eV": {"rev-vdW-DF2": -2.34, "r²SCAN+rVV10": -2.18, "optB88-vdW": -2.31, "RPBE": -1.83}, "in_rev-vdW-DF2": {"copies_by_their_bonds": {"N to 1 Mo": 4}, "bonds_to_the_slab_Å": {"N–Mo": "1.85"}, "to_the_nearest_other_copy_Å": "3.31", "mean_bader_charge_e": -0.45, "work_function_eV": 5.34, "largest_move_of_a_slab_atom_Å": 0.27, "the_last_copy's_wavenumbers_cm-1": "60 71 389 406 467 1697", "structure_Å": "N 0.25 4.72 1.50; O 0.19 4.69 2.68; N 4.24 10.36 1.50; O 4.19 10.33 2.68; N 7.73 2.34 1.50; O 7.79 2.37 2.68; N -0.26 7.99 1.50; O -0.20 8.01 2.68"}}, {"copies": 8, "per_nm²": 5.9, "each_further_copy_eV": {"rev-vdW-DF2": -2.26, "r²SCAN+rVV10": -2.15, "optB88-vdW": -2.23, "RPBE": -1.74, "range": "0.52 eV, 25% of their mean size (0.11 eV without RPBE)", "signs": "agree"}, "mean_of_all_copies_eV": {"rev-vdW-DF2": -2.3, "r²SCAN+rVV10": -2.17, "optB88-vdW": -2.27, "RPBE": -1.78}, "in_rev-vdW-DF2": {"copies_by_their_bonds": {"N to 1 Mo": 8}, "bonds_to_the_slab_Å": {"N–Mo": "1.85"}, "to_the_nearest_other_copy_Å": "3.27", "mean_bader_charge_e": -0.44, "work_function_eV": 5.6, "largest_move_of_a_slab_atom_Å": 0.26, "the_last_copy's_wavenumbers_cm-1": "68 74 391 404 465 1697", "structure_Å": "N -0.37 7.96 1.51; O -0.38 7.95 2.69; N 0.36 4.76 1.51; O 0.36 4.76 2.69; N 4.36 1.93 1.51; O 4.36 1.94 2.69; N 7.62 10.78 1.51; O 7.61 10.78 2.69; N 3.62 5.13 1.51; O 3.62 5.13 2.69; N 7.62 2.31 1.51; O 7.61 2.30 2.69; N 8.35 7.58 1.51; O 8.35 7.59 2.69; N 4.36 10.40 1.51; O 4.36 10.41 2.69"}}, {"copies": 12, "per_nm²": 8.9, "each_further_copy_eV": {"rev-vdW-DF2": -1.96, "r²SCAN+rVV10": -1.95, "optB88-vdW": -1.91, "RPBE": -0.92, "range": "1.04 eV, 62% of their mean size (0.05 eV without RPBE)", "signs": "agree"}, "mean_of_all_copies_eV": {"rev-vdW-DF2": -2.19, "r²SCAN+rVV10": -2.09, "optB88-vdW": -2.15, "RPBE": -1.5}, "in_rev-vdW-DF2": {"copies_by_their_bonds": {"N to 1 Mo": 8, "N to 3 Mo and 1 Si; O to 1 Si": 3, "N to 2 Mo and 1 Si; O to 1 Si": 1}, "bonds_to_the_slab_Å": {"N–Mo": "1.84 to 2.19", "N–Si": "1.78 to 2.23", "O–Si": "1.74 to 1.80"}, "to_the_nearest_other_copy_Å": "2.61 to 2.96", "mean_bader_charge_e": -0.83, "work_function_eV": 5.69, "largest_move_of_a_slab_atom_Å": 0.56, "the_last_copy_is_bonded": "N to 1 Mo", "the_last_copy's_wavenumbers_cm-1": "75 96 415 442 478 1708", "structure_Å": "N 11.13 2.97 0.10; O 10.68 2.30 1.28; N 7.89 2.34 1.53; O 8.00 2.39 2.69; N 5.47 5.83 0.36; O 5.56 6.92 1.27; N -0.42 7.81 1.70; O -0.40 7.78 2.87; N 3.24 8.64 0.05; O 2.70 8.00 1.19; N 4.39 1.87 1.49; O 4.39 1.80 2.67; N 0.27 4.79 1.73; O 0.16 4.73 2.90; N 0.75 9.68 0.05; O 1.28 10.36 1.18; N 3.19 5.21 1.46; O 3.09 5.27 2.63; N 7.55 10.88 1.44; O 7.54 10.94 2.62; N 4.39 10.47 1.71; O 4.31 10.50 2.88; N 8.31 7.67 1.43; O 8.29 7.71 2.60"}}, {"copies": 16, "per_nm²": 11.8, "mean_of_all_copies_eV": {"rev-vdW-DF2": -1.97, "r²SCAN+rVV10": -1.9, "optB88-vdW": -1.95, "RPBE": -1.21}, "in_rev-vdW-DF2": {"copies_by_their_bonds": {"N to 1 Mo": 8, "N to 3 Mo and 1 Si; O to 1 Si": 4, "N to 1 Mo and 1 Si": 1, "N to 1 Si": 1, "N to 2 Mo and 2 Si; O to 1 Si": 1, "N to 2 Mo and 1 Si; O to 1 Si": 1}, "bonds_to_the_slab_Å": {"N–Mo": "1.84 to 2.20", "N–Si": "1.73 to 2.26", "O–Si": "1.73 to 1.76"}, "to_the_nearest_other_copy_Å": "2.50 to 2.73", "mean_bader_charge_e": -0.92, "work_function_eV": 5.88, "largest_move_of_a_slab_atom_Å": 0.86, "the_last_copy_is_bonded": "N to 1 Mo", "the_last_copy's_wavenumbers_cm-1": "104 130 430 468 479 1696", "structure_Å": "N 3.30 8.67 0.02; O 2.77 8.04 1.17; N 3.97 1.32 1.44; O 3.78 1.08 2.56; N 0.75 9.64 0.07; O 1.36 10.29 1.16; N 5.32 3.43 1.31; O 5.21 3.42 2.55; N 7.28 10.86 1.61; O 7.08 10.97 2.76; N -0.43 7.65 1.70; O -0.47 7.48 2.85; N 11.03 3.12 0.02; O 10.59 2.43 1.18; N -1.42 10.06 1.81; O -2.13 9.93 2.75; N 8.48 5.66 0.41; O 7.76 5.17 1.55; N 5.45 5.93 0.34; O 5.44 7.10 1.22; N 0.85 1.07 0.01; O 1.29 1.77 1.16; N 8.03 8.04 1.45; O 7.85 8.02 2.61; N 3.22 5.30 1.53; O 3.19 5.41 2.69; N 0.50 4.57 1.68; O 0.49 4.39 2.84; N 4.28 10.53 1.68; O 4.10 10.50 2.84; N 7.82 2.33 1.40; O 7.93 2.30 2.57"}}, {"copies": 18, "per_nm²": 13.3, "mean_of_all_copies_eV": {"rev-vdW-DF2": -1.78, "r²SCAN+rVV10": -1.71, "optB88-vdW": -1.75, "RPBE": -0.98}, "in_rev-vdW-DF2": {"copies_by_their_bonds": {"N to 1 Mo": 7, "N to 1 Mo and 1 Si": 4, "N to 3 Mo and 1 Si; O to 1 Si": 3, "N to 1 Si": 1, "N to 2 Mo and 2 Si; O to 1 Si": 1, "N to 2 Mo and 1 Si; O to 1 Si": 1, "N to 3 Mo; O to 1 Si": 1}, "bonds_to_the_slab_Å": {"N–Mo": "1.85 to 2.24", "N–Si": "1.74 to 2.26", "O–Si": "1.72 to 1.76"}, "to_the_nearest_other_copy_Å": "2.36 to 2.66", "mean_bader_charge_e": -0.93, "work_function_eV": 6.09, "largest_move_of_a_slab_atom_Å": 0.89, "the_last_copy_is_bonded": "N to 3 Mo; O to 1 Si", "the_last_copy's_wavenumbers_cm-1": "309 386 458 521 695 990", "structure_Å": "N 3.88 1.37 1.48; O 3.65 1.05 2.58; N -1.45 10.04 1.81; O -2.19 9.92 2.72; N 1.41 3.98 1.44; O 1.32 3.94 2.65; N 7.98 8.12 1.46; O 7.74 8.11 2.60; N 0.71 9.62 0.00; O 1.25 10.24 1.13; N -0.92 5.30 1.34; O -1.06 5.22 2.55; N 5.33 3.50 1.40; O 5.23 3.47 2.63; N 3.25 5.47 1.45; O 3.23 5.64 2.61; N 4.39 10.44 1.67; O 4.29 10.37 2.83; N 8.34 2.92 1.46; O 8.52 3.00 2.60; N 6.58 1.31 1.43; O 6.53 1.36 2.64; N -0.24 7.75 1.68; O -0.15 7.60 2.83; N 8.31 5.79 0.39; O 7.63 5.37 1.58; N 3.26 8.72 -0.02; O 2.74 8.10 1.14; N 5.44 5.98 0.30; O 5.40 7.14 1.19; N 11.26 -0.42 1.56; O 11.10 -0.26 2.71; N 11.19 3.09 0.00; O 10.79 2.37 1.14; N -3.16 12.22 -0.12; O -2.69 12.83 1.02"}}, {"copies": 19, "per_nm²": 14.0, "mean_of_all_copies_eV": {"rev-vdW-DF2": -1.71, "r²SCAN+rVV10": -1.64, "optB88-vdW": -1.69, "RPBE": -0.9}, "in_rev-vdW-DF2": {"copies_by_their_bonds": {"N to 1 Mo": 7, "N to 1 Mo and 1 Si": 4, "N to 3 Mo and 1 Si; O to 1 Si": 3, "N to 2 Mo and 2 Si; O to 1 Si": 1, "N to 2 Mo and 1 Si": 1, "N to 2 Mo and 1 Si; O to 1 Si": 1, "N to 3 Mo; O to 1 Si": 1, "N to 1 Si": 1}, "bonds_to_the_slab_Å": {"N–Mo": "1.85 to 2.30", "N–Si": "1.74 to 2.31", "O–Si": "1.70 to 1.75"}, "to_the_nearest_other_copy_Å": "2.32 to 2.66", "mean_bader_charge_e": -0.94, "work_function_eV": 6.2, "largest_move_of_a_slab_atom_Å": 0.9, "the_last_copy_is_bonded": "N to 1 Mo", "the_last_copy's_wavenumbers_cm-1": "132 188 419 446 518 1725", "structure_Å": "N -1.09 5.14 1.41; O -1.10 5.15 2.62; N 8.27 5.84 0.39; O 7.61 5.40 1.60; N 0.72 6.59 1.27; O 0.80 6.59 2.51; N 0.72 9.49 0.03; O 1.26 10.18 1.13; N 8.31 2.91 1.46; O 8.50 3.00 2.61; N 5.43 5.98 0.29; O 5.38 7.15 1.18; N 7.18 10.94 1.55; O 6.98 11.10 2.69; N 11.23 3.10 -0.01; O 10.79 2.38 1.13; N 0.83 0.88 -0.15; O 1.28 1.52 0.99; N 1.45 3.90 1.52; O 1.33 3.81 2.73; N 3.86 1.46 1.55; O 3.71 1.37 2.71; N 3.32 8.73 -0.08; O 2.81 8.12 1.09; N 3.31 5.34 1.46; O 3.38 5.49 2.61; N 5.36 3.49 1.39; O 5.30 3.48 2.62; N 4.33 10.46 1.65; O 4.21 10.37 2.81; N 6.55 1.28 1.43; O 6.51 1.34 2.64; N 7.87 8.23 1.40; O 7.65 8.29 2.55; N -1.46 10.42 1.67; O -2.13 10.53 2.64; N -1.28 8.01 1.62; O -1.56 7.87 2.74"}}, {"copies": 20, "per_nm²": 14.8, "mean_of_all_copies_eV": {"rev-vdW-DF2": -1.52, "r²SCAN+rVV10": -1.43, "optB88-vdW": -1.51, "RPBE": -0.75}, "in_rev-vdW-DF2": {"copies_by_their_bonds": {"N to 1 Mo": 6, "N to 1 Mo and 1 Si": 5, "N to 1 Si": 4, "N to 2 Mo and 2 Si; O to 1 Si": 2, "N to 2 Mo and 1 Si": 1, "no bond to the slab": 1, "N to 3 Mo and 1 Si; O to 1 Si": 1}, "bonds_to_the_slab_Å": {"N–Mo": "1.85 to 2.60", "N–Si": "1.77 to 2.34", "O–Si": "1.73 to 1.77"}, "to_the_nearest_other_copy_Å": "1.90 to 2.67", "mean_bader_charge_e": -0.73, "work_function_eV": 5.98, "moment_of_the_cell_μB": 0.64, "largest_move_of_a_slab_atom_Å": 0.7, "the_last_copy_is_bonded": "N to 1 Mo", "the_last_copy's_wavenumbers_cm-1": "146 169 437 466 517 1689", "structure_Å": "N 8.15 2.73 1.59; O 8.32 2.65 2.75; N 8.90 4.99 1.55; O 9.19 5.07 2.68; N -0.67 5.86 1.10; O -0.66 5.96 2.34; N 10.54 0.34 1.36; O 10.56 0.37 2.58; N 1.32 1.36 1.50; O 1.12 1.44 2.66; N 6.36 5.25 1.70; O 6.38 4.93 2.85; N -3.04 10.34 1.36; O -3.06 10.27 2.58; N 8.46 7.47 1.39; O 8.54 7.51 2.56; N 6.51 1.03 1.39; O 6.36 1.12 2.59; N 3.78 5.18 1.45; O 3.67 5.18 2.62; N -0.97 8.45 1.41; O -0.99 8.58 2.58; N 2.42 7.42 2.70; O 1.57 7.18 3.42; N 6.65 9.23 1.31; O 6.70 9.25 2.51; N 4.24 10.22 1.42; O 4.20 10.21 2.60; N 4.08 2.47 1.39; O 4.02 2.53 2.56; N 1.42 8.57 0.37; O 1.70 9.44 1.46; N 4.43 0.08 0.24; O 3.50 -0.24 1.29; N 5.47 6.93 1.66; O 5.29 7.21 2.80; N 11.18 3.37 -0.08; O 10.72 2.74 1.07; N 1.25 4.23 1.56; O 1.34 4.07 2.72"}}, {"copies": 24, "per_nm²": 17.7, "each_further_copy_eV": {"rev-vdW-DF2": 0.79, "r²SCAN+rVV10": 1.03, "optB88-vdW": 0.9, "RPBE": 2.12, "range": "1.33 eV, 110% of their mean size (0.24 eV without RPBE)", "signs": "agree"}, "mean_of_all_copies_eV": {"rev-vdW-DF2": -1.14, "r²SCAN+rVV10": -1.02, "optB88-vdW": -1.1, "RPBE": -0.27}, "in_rev-vdW-DF2": {"copies_by_their_bonds": {"N to 1 Mo and 1 Si": 16, "N to 1 Si": 8}, "bonds_to_the_slab_Å": {"N–Mo": "2.05 to 2.06", "N–Si": "1.90 to 1.93"}, "to_the_nearest_other_copy_Å": "2.37 to 2.45", "mean_bader_charge_e": -0.64, "work_function_eV": 6.33, "largest_move_of_a_slab_atom_Å": 0.52, "the_last_copy_is_bonded": "N to 1 Si", "the_last_copy's_wavenumbers_cm-1": "188 195 304 409 535 1575", "structure_Å": "N 5.27 9.59 1.24; O 5.32 9.63 2.44; N 0.96 9.86 1.49; O 1.00 9.89 2.67; N 3.28 10.95 1.24; O 3.30 11.02 2.44; N 4.70 4.56 1.24; O 4.68 4.49 2.44; N 7.28 8.15 1.24; O 7.30 8.21 2.44; N -1.27 8.77 1.24; O -1.33 8.73 2.44; N 5.26 1.12 1.24; O 5.32 1.16 2.44; N 1.25 3.93 1.24; O 1.31 3.96 2.44; N -0.70 5.34 1.24; O -0.68 5.40 2.44; N 10.73 0.31 1.24; O 10.67 0.28 2.44; N 7.01 5.69 1.49; O 6.98 5.64 2.66; N -0.97 11.32 1.50; O -1.00 11.28 2.67; N 8.68 1.72 1.24; O 8.67 1.66 2.44; N 6.74 3.14 1.24; O 6.68 3.10 2.44; N 9.24 6.75 1.24; O 9.30 6.79 2.44; N -3.29 10.20 1.24; O -3.30 10.14 2.44; N 3.29 2.49 1.24; O 3.30 2.56 2.44; N 10.99 2.87 1.49; O 10.98 2.82 2.67; N 8.98 4.19 1.49; O 9.00 4.24 2.67; N 0.98 1.37 1.49; O 1.01 1.42 2.66; N 2.73 5.94 1.24; O 2.67 5.91 2.44; N 3.04 8.50 1.49; O 3.00 8.46 2.67; N 0.71 7.40 1.24; O 0.70 7.33 2.44; N 4.96 7.03 1.50; O 5.00 7.07 2.67"}}], "denser_layers": "The search stopped once further copies bound over 3.5 eV more weakly than a lone one on PET-MAD. Beyond 19 in the cell further copies are unbound against NO(g) in every method, so those rows are forced packings. A real layer may saturate well before that, or take up more by rebuilding the face further.", "unevenness": "In rev-vdW-DF2 these counts lie above patches of a thinner and a denser layer: 20 (1.02 eV a cell). Either the copies gather into islands, or the denser layer rebuilds the face, or the cell or the search missed a lower arrangement.", "lower_structures": ["In rev-vdW-DF2, with 20 in the cell, a start in which a copy broke up ended 14.14 eV a cell lower, so that layer is at best metastable.", "In rev-vdW-DF2, with 24 in the cell, a start in which a copy rose out of contact with the slab ended 3.44 eV a cell lower, so that layer is at best metastable."], "whether_the_methods_agree_on_further_copies": {"margin_eV": 0.05, "on_each_member's_sign": {"agree": 5, "disagree": 0}, "on_each_pair's_order": {"agree": 7, "disagree": 0, "too_close_to_tell": 3}}, "doubts": ["Some of these results are doubtful; see the notes after them."], "notes_on_the_results": {"doubts": ["The layer of 20 has a force of 0.36 eV/Å in the run that gave its energy.", "With 16, 18, 19 in the cell, atoms of the slab move by up to 0.9 Å, which the listed structures don't show. So those energies include a lifting of atoms or a rebuilding of the face, which wasn't searched for itself. They can lie several eV a cell above the lowest, so no further copy's energy is listed between such a row and the next."]}, "run_times": ["a search for a fragment's layers with the learned potential PET-MAD (120 atoms): 5,952 s on 16 vCPUs (AMD EPYC).", "anneals by molecular dynamics, and relaxations with a learned potential, and not DFT, 9 runs (74 to 120 atoms): 42 to 110 s each on one shared H100.", "relaxations with a learned potential, and not DFT, 9 runs (74 to 120 atoms): 1 to 3 s each on one shared H100.", "rev-vdW-DF2 relaxation of a slab in our DFT code, 36 runs (72 to 120 atoms): 31 to 1,052 s each on 16 vCPUs (AMD EPYC).", "rev-vdW-DF2 single point on a slab in our DFT code, with a search for lower electronic states, 11 runs (72 to 120 atoms): 19 to 790 s each on 16 vCPUs (AMD EPYC).", "r²SCAN+rVV10 single point on a slab in our DFT code, with a search for lower electronic states, 9 runs (72 to 120 atoms): 95 to 266 s each on 16 vCPUs (AMD EPYC).", "optB88-vdW single point on a slab in our DFT code, with a search for lower electronic states, 9 runs (72 to 120 atoms): 30 to 94 s each on 16 vCPUs (AMD EPYC).", "RPBE single point on a slab in our DFT code, with a search for lower electronic states, 9 runs (72 to 120 atoms): 39 to 86 s each on 16 vCPUs (AMD EPYC).", "rev-vdW-DF2 force constants of an adsorbate by finite differences in our DFT code, 9 runs (74 to 120 atoms): 177 to 328 s each on 16 vCPUs (AMD EPYC).", "r²SCAN+rVV10 single point on a slab in our DFT code, with a search for lower electronic states (112 atoms): 692 s on 32 vCPUs (AMD EPYC).", "optB88-vdW single point on a slab in our DFT code, with a search for lower electronic states (112 atoms): 201 s on 32 vCPUs (AMD EPYC).", "RPBE single point on a slab in our DFT code, with a search for lower electronic states (112 atoms): 203 s on 32 vCPUs (AMD EPYC)."]}